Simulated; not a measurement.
{"formula": "Cs3NaMo2O8", "space_group": "P-3m1", "property": "large polarons", "method": {"name": "r²SCAN, by Fröhlich's model and Feynman's solution of it, from the band masses, the Born charges and the vibrations at Γ", "program": "dft", "known_error": "In our tests on six simple semiconductors and halides, the electrons' coupling lay within 20% of the value that follows from measurements in five (listed by Devreese, arXiv:cond-mat/0004497) and was half of it in CuCl (whose measured phonon we took from memory), and holes, edges of d or f bands and compounds of Pb, Bi or Po weren't tested."}, "notes": ["Masses are in electron masses, at the polar phonons' energy from each band edge, and α is the Fröhlich coupling. The model leaves out short-range forces, which can trap a carrier whatever its α.", "The remaining notes are on the crystal's structure and ground state.", "In a wide-gap oxide of Ti, V, Nb, Ta, Mo or W, the gap in r²SCAN is typically 0 to 15% below the measured edge of absorption, by our tests."], "caution": "Some of these results are doubtful; see the notes after them.", "structure": {"cell": {"a": 6.336, "c": 8.24}, "sites": [["Cs", "1a", 0, 0, 0], ["Cs", "2d", "1/3", "2/3", 0.3304], ["Na", "1b", 0, 0, 0.5], ["Mo", "2d", "1/3", "2/3", 0.7642], ["O", "2d", "1/3", "2/3", 0.977], ["O", "6i", 0.1815, 0.8185, 0.6889]], "relaxed_in": "r²SCAN", "starting_structure": "a calculated one from the Open Quantum Materials Database"}, "values": {"electron_frohlich_coupling": null, "electron_polaron_binding_meV": null, "electron_polaron_mass_m_e": null, "hole_frohlich_coupling": null, "hole_polaron_binding_meV": null, "hole_polaron_mass_m_e": null, "mean_longitudinal_polar_phonon_meV": null}, "ground_state": {"method": "r²SCAN", "program": "dft", "energy_above_hull_meV_per_atom": 4, "magnetic_order": "none"}, "notes_on_the_results": {"notes": ["A polar vibration is so soft that the coupling depends on small errors in the forces. The lowest polar one lies at 35 cm⁻¹, and its kinetic energy is 61% Cs and 32% O. Adding (2.5 meV)² to the square of each vibration's energy changes the coupling by more than our limit of 8%.", "ε∞ is 2.75 and ε₀ is 8.46, and 1/ε∞ − 1/ε₀, as a mean over directions, is 0.244. The longitudinal polar modes that screen most lie between 5 and 109 meV. One mean stands for them only roughly. Of all this, only ε∞ counts as a value.", "Electrons, at M: the conductivity mass is 4.4, and α uses ⟨√m⟩² = 4.5. Summed over the polar modes, α is 13.90, and with a mean phonon of 24 meV the length √(ħ/2mω) is 6.0 Å. The polaron is bound by 551 meV, and its mass is 2600. The polaron's binding and mass are unsure, since so strongly coupled a carrier may well trap itself and hop, which a large polaron's model doesn't describe. None of these numbers for the electrons counts as a value, since they rest on that soft vibration.", "Holes, at K: the conductivity mass is 4.4, and α uses ⟨√m⟩² = 4.8. Summed over the polar modes, α is 14.51, and with a mean phonon of 23 meV the length √(ħ/2mω) is 5.8 Å. The polaron is bound by 590 meV, and its mass is 4100. The polaron's binding and mass are unsure, since so strongly coupled a carrier may well trap itself and hop, which a large polaron's model doesn't describe. None of these numbers for the holes counts as a value, since they rest on that soft vibration."]}, "run_times": {"this_property": ["r²SCAN DFPT Γ-point phonons, permittivity and Born charges with their ground state (14 atoms, 36 k-points, further k-points of its own for the field's response): 23 s on 16 vCPUs (AMD EPYC).", "r²SCAN single point with band energies, 2 runs (14 atoms, 36 k-points): 7 s (bands at 70 k-points) and 9 s (bands at 98 k-points) on 16 vCPUs (AMD EPYC).", "Together these used 10 vCPU-minutes."]}}